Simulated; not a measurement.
{"formula": "Na2(H2SeO3)(SeO4)·H2O", "space_group": "Cmc2_1", "property": "large polarons", "method": {"name": "r²SCAN, by Fröhlich's model and Feynman's solution of it, from the band masses, the Born charges and the vibrations at Γ", "program": "dft", "known_error": "In our tests on six simple semiconductors and halides, the electrons' coupling lay within 20% of the value that follows from measurements in five (listed by Devreese, arXiv:cond-mat/0004497) and was half of it in CuCl (whose measured phonon we took from memory), and holes, edges of d or f bands and compounds of Pb, Bi or Po weren't tested."}, "notes": ["The remaining notes are on the crystal's structure and ground state.", "The gap in r²SCAN is typically 20 to 30% too narrow, by our tests."], "caution": "Some of these results are doubtful; see the notes after them.", "values": {"electron_frohlich_coupling": null, "electron_polaron_binding_meV": null, "electron_polaron_mass_m_e": null, "hole_frohlich_coupling": null, "hole_polaron_binding_meV": null, "hole_polaron_mass_m_e": null, "mean_longitudinal_polar_phonon_meV": null}, "structure": {"cell": {"a": 6.867, "b": 11.119, "c": 9.559}, "sites": [["Na", "8b", 0.2377, 0.1709, 0], ["H", "4a", 0, 0.1733, 0.244], ["H", "4a", 0, 0.3087, 0.2227], ["H", "8b", 0.231, 0.4173, 0.9798], ["Se", "4a", 0, 0.093, 0.6762], ["Se", "4a", 0, 0.4401, 0.8051], ["O", "4a", 0, 0.0988, 0.8466], ["O", "4a", 0, 0.2282, 0.6067], ["O", "4a", 0, 0.2332, 0.1709], ["O", "4a", 0, 0.4243, 0.3763], ["O", "8b", 0.1966, 0.0198, 0.6215], ["O", "8b", 0.1943, 0.3692, 0.8941]], "relaxed_in": "r²SCAN", "starting_structure": "a calculated one from the Materials Project"}, "ground_state": {"method": "r²SCAN", "program": "dft", "energy_above_hull_meV_per_atom": 0, "magnetic_order": "none"}, "notes_on_the_results": {"notes": ["A vibration at Γ is imaginary, at 81i cm⁻¹, so the crystal would distort. That vibration's kinetic energy is 55% O, 28% H and 15% Na. The model can't be solved with that vibration. ε∞, which doesn't depend on the vibrations, is 2.57."]}, "run_times": {"this_property": ["r²SCAN DFPT Γ-point phonons, permittivity and Born charges with their ground state (32 atoms, 24 k-points, further k-points of its own for the field's response): 57 s on 16 vCPUs (AMD EPYC).", "r²SCAN single point with band energies, 2 runs (32 atoms, 24 k-points): 19 s (bands at 91 k-points) and 29 s (bands at 99 k-points) on 16 vCPUs.", "r²SCAN single point with band energies, 3 runs (32 atoms, 24 k-points): from 14 s (bands at 1 k-point) to 47 s (bands at 10 k-points) on 4 vCPUs (Intel Xeon), summing to 1.7 min.", "Together these used 35 vCPU-minutes."]}}